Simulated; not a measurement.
{"formula": "Li2TiGeO5", "space_group": "P4/nmm", "property": "infrared spectrum", "method": {"name": "r²SCAN, from the harmonic vibrations at Γ and the Born charges", "program": "dft", "known_error": "In our tests of r²SCAN on 200 measured infrared and Raman lines of 41 crystals, half of the frequencies were within 1.6% and nine in ten within 7%, soft ones worst, but no intensity was compared with a measurement."}, "notes": ["By symmetry, the optical modes are 4A1g + 3B1g + B2g + 6Eg, seen in Raman spectra alone; 6A2u + 8Eu, seen in infrared spectra alone; and 2A1u + A2g + 3B1u + 3B2u, seen in neither.", "Only a few kinds of bond are examined in naming a mode's motion, so it may also stretch others.", "The lines are at their harmonic, transverse frequencies, and a negative one is imaginary. Stability away from Γ wasn't calculated. Intensities are areas, averaged over directions and for a mole of the formula as it's written. A relative one has the largest as 100, and is null where symmetry forbids the line. Brackets give the direction of the field that is absorbed. Only the main shares of the kinetic energy are given.", "The remaining notes are on the crystal's structure and ground state.", "In a wide-gap oxide of Ti, V, Nb, Ta, Mo or W, the gap in r²SCAN is typically 0 to 15% below the measured edge of absorption, by our tests."], "values": {"infrared_active_lines": 14, "strongest_line_cm-1": null, "as_calculated_for_the_unstable_structure": {"strongest_line_cm-1": 738, "its_intensity_km_per_mol": 2092, "total_intensity_km_per_mol": 7067, "highest_polar_longitudinal_frequency_cm-1": 932, "lines": [{"frequency_cm-1": -65, "symmetry": "Eu (⊥ c)", "relative_intensity": 9, "raman_active": false, "kinetic_energy": "Li 59%, O 40%"}, {"frequency_cm-1": 126, "symmetry": "B1u", "relative_intensity": null, "raman_active": false, "kinetic_energy": "Li 98%"}, {"frequency_cm-1": 133, "symmetry": "Eg", "relative_intensity": null, "raman_active": true, "kinetic_energy": "O 42%, Ti 37%, Ge 21%"}, {"frequency_cm-1": 145, "symmetry": "B1g", "relative_intensity": null, "raman_active": true, "kinetic_energy": "Ge 65%, O 35%"}, {"frequency_cm-1": 148, "symmetry": "A2g", "relative_intensity": null, "raman_active": false, "kinetic_energy": "O 100%"}, {"frequency_cm-1": 198, "symmetry": "A2u (∥ c)", "relative_intensity": 8, "raman_active": false, "kinetic_energy": "Li 47%, Ti 22%, O 17%"}, {"frequency_cm-1": 204, "symmetry": "Eg", "relative_intensity": null, "raman_active": true, "kinetic_energy": "Ge 51%, O 49%"}, {"frequency_cm-1": 216, "symmetry": "A1g", "relative_intensity": null, "raman_active": true, "kinetic_energy": "Ti 67%, O 33%"}, {"frequency_cm-1": 239, "symmetry": "Eu (⊥ c)", "relative_intensity": 0, "raman_active": false, "kinetic_energy": "O 36%, Ge 30%, Li 26%"}, {"frequency_cm-1": 250, "symmetry": "A1u", "relative_intensity": null, "raman_active": false, "kinetic_energy": "O 64%, Li 36%"}, {"frequency_cm-1": 261, "symmetry": "Eg", "relative_intensity": null, "raman_active": true, "kinetic_energy": "O 86%"}, {"frequency_cm-1": 288, "symmetry": "A2u (∥ c)", "relative_intensity": 9, "raman_active": false, "kinetic_energy": "Li 48%, Ge 25%, Ti 21%"}, {"frequency_cm-1": 295, "symmetry": "Eu (⊥ c)", "relative_intensity": 21, "raman_active": false, "kinetic_energy": "Li 37%, Ti 31%, O 30%"}, {"frequency_cm-1": 328, "symmetry": "Eu (⊥ c)", "relative_intensity": 42, "raman_active": false, "kinetic_energy": "O 74%, Li 21%"}, {"frequency_cm-1": 341, "symmetry": "A1u", "relative_intensity": null, "raman_active": false, "kinetic_energy": "Li 64%, O 36%"}, {"frequency_cm-1": 353, "symmetry": "B1u", "relative_intensity": null, "raman_active": false, "kinetic_energy": "O 85%"}, {"frequency_cm-1": 365, "symmetry": "Eu (⊥ c)", "relative_intensity": 18, "raman_active": false, "kinetic_energy": "Li 51%, O 48%"}, {"frequency_cm-1": 376, "symmetry": "B2u", "relative_intensity": null, "raman_active": false, "kinetic_energy": "Li 77%, O 23%"}, {"frequency_cm-1": 399, "symmetry": "Eg", "relative_intensity": null, "raman_active": true, "kinetic_energy": "O 97%"}, {"frequency_cm-1": 416, "symmetry": "Eu (⊥ c)", "relative_intensity": 49, "raman_active": false, "kinetic_energy": "Li 53%, O 37%"}, {"frequency_cm-1": 427, "symmetry": "B1u", "relative_intensity": null, "raman_active": false, "kinetic_energy": "Li 87%"}, {"frequency_cm-1": 444, "symmetry": "B1g", "relative_intensity": null, "raman_active": true, "kinetic_energy": "O 79%, Ge 21%"}, {"frequency_cm-1": 446, "symmetry": "B2g", "relative_intensity": null, "raman_active": true, "kinetic_energy": "O 100%"}, {"frequency_cm-1": 468, "symmetry": "A2u (∥ c)", "relative_intensity": 26, "raman_active": false, "kinetic_energy": "Li 88%"}, {"frequency_cm-1": 477, "symmetry": "B2u", "relative_intensity": null, "raman_active": false, "kinetic_energy": "O 80%, Li 20%"}, {"frequency_cm-1": 484, "symmetry": "Eg", "relative_intensity": null, "raman_active": true, "kinetic_energy": "Ti 47%, O 41%", "motion": "stretches Ti–O"}, {"frequency_cm-1": 505, "symmetry": "Eu (⊥ c)", "relative_intensity": 9, "raman_active": false, "kinetic_energy": "Li 47%, Ti 31%"}, {"frequency_cm-1": 511, "symmetry": "A2u (∥ c)", "relative_intensity": 8, "raman_active": false, "kinetic_energy": "O 67%, Ge 16%"}, {"frequency_cm-1": 517, "symmetry": "A1g", "relative_intensity": null, "raman_active": true, "kinetic_energy": "O 90%"}, {"frequency_cm-1": 721, "symmetry": "B1g", "relative_intensity": null, "raman_active": true, "kinetic_energy": "O 86%", "motion": "stretches Ge–O"}, {"frequency_cm-1": 738, "symmetry": "Eu (⊥ c)", "relative_intensity": 100, "raman_active": false, "kinetic_energy": "O 85%", "motion": "stretches Ge–O"}, {"frequency_cm-1": 739, "symmetry": "Eg", "relative_intensity": null, "raman_active": true, "kinetic_energy": "O 85%, Ge 15%", "motion": "stretches Ge–O"}, {"frequency_cm-1": 820, "symmetry": "A1g", "relative_intensity": null, "raman_active": true, "kinetic_energy": "O 77%, Ti 23%", "motion": "stretches Ti–O"}, {"frequency_cm-1": 822, "symmetry": "B2u", "relative_intensity": null, "raman_active": false, "kinetic_energy": "O 96%", "motion": "stretches Ge–O and Ti–O"}, {"frequency_cm-1": 826, "symmetry": "A2u (∥ c)", "relative_intensity": 28, "raman_active": false, "kinetic_energy": "O 75%, Ti 23%", "motion": "stretches Ti–O"}, {"frequency_cm-1": 848, "symmetry": "A1g", "relative_intensity": null, "raman_active": true, "kinetic_energy": "O 100%", "motion": "stretches Ge–O and Ti–O"}, {"frequency_cm-1": 863, "symmetry": "A2u (∥ c)", "relative_intensity": 10, "raman_active": false, "kinetic_energy": "O 88%", "motion": "stretches Ge–O"}]}}, "structure": {"origin_choice": 2, "cell": {"a": 6.603, "c": 4.432}, "sites": [["Li", "4d", 0, 0, 0], ["Ti", "2c", 0.25, 0.25, 0.3914], ["Ge", "2b", 0.75, 0.25, 0.5], ["O", "2c", 0.25, 0.25, 0.7756], ["O", "8i", 0.25, 0.5367, 0.2662]], "relaxed_in": "r²SCAN", "starting_structure": "a calculated one from the Materials Project"}, "ground_state": {"method": "r²SCAN", "program": "dft", "energy_above_hull_meV_per_atom": 1, "magnetic_order": "none"}, "notes_on_the_results": {"notes": ["No line or strength counts as a value, since the structure is unstable.", "The Born charges, as means over directions and each element's atoms, are 1.14 for Li, 4.21 for Ti, 3.44 for Ge and −1.98 for O. A line's dipole needn't follow from the mean Born charges, since their principal values run from 2.36 to 3.97 for Ge and from −3.32 to −1.09 for O.", "An imaginary frequency means that in r²SCAN the crystal would distort along that vibration. Moving the atoms along the vibration at 65i cm⁻¹ would lower the space group to Aem2 or Pmn2_1, or further, depending on how its components are combined."]}, "run_times": {"this_property": ["r²SCAN DFPT Γ-point phonons, permittivity and Born charges with their ground state (18 atoms, 48 k-points): 4.6 min on 16 vCPUs (Intel Xeon)."]}}